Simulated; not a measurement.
{"formula": "TlCaAsCl6", "space_group": "P312", "property": "refractive index and optical absorption", "method": {"name": "r²SCAN+rVV10 by independent particles, moved to HSE06's gap, without excitons, local fields, phonons or spin–orbit coupling", "program": "dft", "known_error": "In our tests on 54 crystals with direct gaps over 1.2 eV, it missed the refractive index measured below the gap by 3% on average, while Abbe numbers were about a quarter too high, and absorption near the edge was often only half the measured."}, "notes": ["The onsets share the error of HSE06's gap. In our tests on ten halides of Tl or Pb, HSE06 without spin–orbit coupling missed the measured gap by 0.3 eV on average, either way.", "In our tests on five halides of Tl or Pb, HSE06's gap with the coupling was 0.4 to 1.0 eV narrower than the measured one.", "The remaining notes are on the crystal's structure and ground state.", "Without spin–orbit coupling, the gap in r²SCAN+rVV10 of a halide of Tl or Pb is typically about 10% too narrow.", "With spin–orbit coupling a gap in r²SCAN+rVV10 is usually too narrow, so it needn't be nearer the real one than the gap without."], "caution": "Some of these results are doubtful; see the notes after them.", "structure": {"cell": {"a": 6.826, "c": 6.654}, "sites": [["Tl", "1a", 0, 0, 0], ["Ca", "1d", "1/3", "2/3", 0.5], ["As", "1f", "2/3", "1/3", 0.5], ["Cl", "6l", 0.3822, 0.0242, 0.7208]], "relaxed_in": "r²SCAN+rVV10", "starting_structure": "a calculated one from the Alexandria database"}, "values": {"refractive_index_at_long_wavelengths": 1.98, "electronic_permittivity": 3.94, "refractive_index_at_589_nm": 2.07, "birefringence_at_long_wavelengths": 0.006, "birefringence_at_589_nm": 0.009, "abbe_number": 15, "onset_of_direct_absorption_at_1_per_μm_eV": 4.05, "onset_above_band_gap_eV": 0.36, "onset_of_direct_absorption_at_10_per_μm_eV": 4.14, "direct_absorption_at_589_nm_per_μm": 0, "efficiency_of_an_ideal_solar_cell_0.5_μm_thick_by_direct_absorption_percent": 0.0}, "ground_state": {"method": "r²SCAN+rVV10", "program": "dft", "energy_above_hull_meV_per_atom": 73, "magnetic_order": "none"}, "notes_on_the_results": {"notes": ["Every transition is moved up by 0.55 eV, which makes the least direct gap 4.05 eV, as in HSE06. The band gap in HSE06 is 3.69 eV, and without phonons nothing is absorbed between the two.", "The transition across r²SCAN+rVV10's least direct gap, at Γ, is allowed: its Kane energy 2|p|²/m is 1.75 eV, as a mean over polarisations (0.00 across c and 5.2 along c).", "Up to 11 eV, the mean ε₂, smoothed by 0.1 eV, has peaks of 6.9 at 4.8 eV, 7.7 at 6.7 eV, 3.0 at 8.2 eV and 2.5 at 9.4 eV.", "Spin–orbit coupling, which is left out, narrows the least direct gap by 0.13 eV, and may move the onsets by as much."]}, "run_times": {"this_property": ["HSE06 single point with band energies (9 atoms, 3×3×3 k-mesh, bands at 7 k-points): 27 s on 16 vCPUs (Intel Xeon).", "r²SCAN+rVV10 single point with independent-particle optics (9 atoms, 80 k-points, 93 bands, k·p interpolation between the k-points): 53 s on 4 vCPUs (Intel Xeon).", "r²SCAN+rVV10 single point with independent-particle optics (9 atoms, 80 k-points, 1 k-point for the optics, 26 empty bands): 33 s on 4 vCPUs (Intel Xeon).", "Together these used 13 vCPU-minutes."]}}